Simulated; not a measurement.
{"formula": "La4SnAs2S", "space_group": "P2/m", "property": "band gap", "method": {"name": "HSE06, without phonons or spin–orbit coupling, but for the values that name the coupling", "program": "dft", "known_error": "In our tests HSE06 closed several narrow gaps, of up to 0.3 eV, and an optical one of 0.75 eV. A zero can also be false where the real crystal has a lower symmetry."}, "notes": ["The calculation keeps the crystal's symmetry, so it could miss a gap that needs orbitals or charges to order, or atoms to pair."], "values": {"band_gap_eV": 0.0, "band_gap_with_spin_orbit_eV": 0.0}, "structure": {"cell": {"a": 7.606, "b": 4.37, "c": 7.629, "beta": 109.28}, "sites": [["La", "2m", 0.2524, 0, 0.7442], ["La", "2n", 0.2603, 0.5, 0.259], ["Sn", "1a", 0, 0, 0], ["As", "1f", 0, 0.5, 0.5], ["As", "1g", 0.5, 0, 0.5], ["S", "1e", 0.5, 0.5, 0]], "relaxed_in": "r²SCAN+rVV10", "starting_structure": "a calculated one from the Alexandria database"}, "ground_state": {"method": "r²SCAN+rVV10", "program": "dft", "energy_above_hull_meV_per_atom": 69, "band_gap_eV": 0.0, "band_gap_with_spin_orbit_eV": 0.0, "magnetic_order": "none"}, "notes_on_the_results": {"notes": ["When HSE06 is made self-consistent with spin–orbit coupling, any gap is still under 0.05 eV."]}, "run_times": {"this_property": ["HSE06 single point with band energies (8 atoms, 54 k-points, bands at 9 k-points): 25 s on 16 vCPUs (AMD EPYC).", "HSE06+SOC single point with band energies (8 atoms, 54 k-points, bands at 2 k-points): 2.8 min on 16 vCPUs (AMD EPYC).", "Together these used 51 vCPU-minutes."]}}